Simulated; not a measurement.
{"formula": "KMoCl6", "space_group": "Cm", "property": "orbital make-up of the electronic states", "method": {"name": "r²SCAN+U+rVV10 (U = 2.7 eV on Mo), with Löwdin's projections of the states", "program": "our DFT code", "known_error": "In our tests on eleven compounds of Cr to Ni, VASP's U, which acts on other orbitals than our DFT code's, gave the d states 1 to 9 points more of the valence edge, in one made the lowest empty state another band's, and moved the d states' centre up by up to 0.4 eV and the anion's p down by up to 0.6 in the five where those were compared, while another choice of orbitals often changes a share by 10 to 60% of itself."}, "notes": ["Our DFT code projects the states on free atoms' orbitals, made orthogonal by Löwdin's method, and our own script averages over energy, so counts and shares are approximate.", "A shell's centre is the mean energy of the middle 80% of its filled states, over all its element's atoms, and its marks are the means around their 10% and 90% points. Its count includes its share of the bonds, so a formally empty shell has one too.", "Energies are from the valence-band top, and states are counted down to −17 eV. A shell may have gaps between its marks, so its centre is a mean and needn't be a level. Weight in a distant band can pull a mark far out, and the centre too.", "The U lowers the filled states of the shell that it acts on and raises the empty ones, so these figures depend on its size.", "The shares of the highest filled and the lowest empty state are means over any states that are degenerate with them. Those within 0.3 eV can differ, since a flatter band nearby can outweigh that state.", "The rest of the states lies in shells that aren't named, such as most elements' outer s, or in no orbital, as between the atoms. Most metals' empty p shells aren't projected on, so their neighbours' counts and shares take in part of that weight.", "The remaining notes are on the crystal's structure and ground state.", "r²SCAN+U+rVV10 can choose the wrong magnetic order, or give one to a crystal that really has none.", "With a U, an order of the d orbitals can distort a crystal far more than it really does."], "caution": "The crystal's structure or ground state is in some doubt; see the notes after the results.", "values": {"filled_shells": {"K 3p": {"electrons_per_atom": 6.0, "centre_eV": -11.79, "lower_mark_eV": -11.8, "upper_mark_eV": -11.7}, "Mo 4d": {"electrons_per_atom": 4.4, "centre_eV": null, "lower_mark_eV": null, "upper_mark_eV": -1.3}, "Cl 3p": {"electrons_per_atom": 5.3, "centre_eV": -1.9, "lower_mark_eV": -3.9, "upper_mark_eV": -0.6}}, "shares_within_0.3_eV_of_the_valence_band_top_percent": {"Cl 3p": 62, "Mo 4d": 35, "the rest": 2}, "shares_within_0.3_eV_of_the_conduction_band_bottom_percent": {"Mo 4d": 61, "Cl 3p": 36, "the rest": 3}, "shares_of_the_highest_filled_state_percent": {"Cl 3p": 64, "Mo 4d": 35, "the rest": 2}, "shares_of_the_lowest_empty_state_percent": {"Mo 4d": 65, "Cl 3p": 32, "the rest": 3}}, "structure": {"cell": {"a": 10.923, "b": 7.31, "c": 7.65, "beta": 132.63}, "sites": [["K", "2a", 0, 0, 0], ["Mo", "2a", 0.2377, 0, 0.7137], ["Cl", "2a", 0.5211, 0, 0.0271], ["Cl", "2a", 0.9553, 0, 0.4022], ["Cl", "4b", 0.2114, 0.2292, 0.9049], ["Cl", "4b", 0.2658, 0.2283, 0.524]], "relaxed_in": "r²SCAN+U+rVV10 (U = 2.7 eV on Mo)", "starting_structure": "a calculated one, made by putting other elements into a structure from the Materials Project or the Crystallography Open Database and relaxing it with the learned potential PET-OMat"}, "ground_state": {"method": "r²SCAN+U+rVV10", "program": "our DFT code", "energy_above_hull_meV_per_atom": 30, "magnetic_order": "antiferromagnetic"}, "notes_on_the_results": {"notes": ["Part of Mo 4d lies far down, among the s bands, which pull its lower mark down to −9.1 eV, and can pull its centre too, which comes out at −3.66 eV, so neither is given as a value.", "The highest energy at which K 3p holds most of the states is −11.73 eV, and the next band begins 6.85 eV above that.", "The remaining notes are on the crystal's structure and ground state.", "The crystal's relaxation began in space group F-43m with 8 atoms in the primitive cell, and didn't keep that symmetry.", "Another structure of this formula, one built by analogy with a form of KMoBr₆, in space group C2/c, lies 15 meV per atom below the crystal.", "The electrons with a U may settle in several states, and this is the lowest that a search found in this cell.", "The gap in r²SCAN+U+rVV10 may be too narrow, but a U on Mo or W can also open a gap in a crystal that is really a metal."]}, "run_times": {"this_property": ["Our DFT code, r²SCAN+U+rVV10 single point with density of states (16 atoms, 75 k-points, 486-point k-mesh for the density of states, spin-polarised): 2.4 min on 16 vCPUs (AMD EPYC)."]}}